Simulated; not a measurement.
{"formula": "Ca[B(OH)4]2·2H2O", "space_group": "P2/c", "property": "refractive index and optical absorption", "method": {"name": "r²SCAN+rVV10 by independent particles, moved to HSE06's gap, without excitons, local fields, phonons or spin–orbit coupling", "program": "dft", "known_error": "In our tests on 54 crystals with direct gaps over 1.2 eV, it missed the refractive index measured below the gap by 3% on average, while Abbe numbers were about a quarter too high, and absorption near the edge was often only half the measured."}, "notes": ["Local fields would lower the index and the absorption most for light polarised perpendicular to its chains.", "The onsets share the error of HSE06's gap. In our tests on 19 crystals other than halides to which it gave over 6 eV, HSE06 missed the measured gap, mostly an edge of absorption, by 0.65 eV on average, and was usually too narrow.", "The remaining notes are on the crystal's structure and ground state.", "The gap in r²SCAN+rVV10 is typically 20 to 30% too narrow, by our tests."], "values": {"refractive_index_at_long_wavelengths": 1.52, "electronic_permittivity": 2.31, "refractive_index_at_589_nm": 1.53, "birefringence_at_long_wavelengths": 0.005, "birefringence_at_589_nm": 0.005, "abbe_number": 90, "onset_of_direct_absorption_at_1_per_μm_eV": 7.85, "onset_above_band_gap_eV": 0.33, "onset_of_direct_absorption_at_10_per_μm_eV": 8.66, "direct_absorption_at_589_nm_per_μm": 0, "efficiency_of_an_ideal_solar_cell_0.5_μm_thick_by_direct_absorption_percent": 0.0}, "measured": ["Measured: refractive index 1.498 (hexahydroborite, at 589 nm, least principal value).", "Measured: refractive index 1.51 (hexahydroborite, at 589 nm, greatest principal value)."], "structure": {"cell": {"a": 7.819, "b": 6.522, "c": 7.876, "beta": 104.43}, "sites": [["Ca", "2e", 0, 0.033, 0.25], ["H", "4g", 0.085, 0.3406, 0.0135], ["H", "4g", 0.2161, 0.4803, 0.2495], ["H", "4g", 0.3391, 0.1623, 0.8077], ["H", "4g", 0.3554, 0.2313, 0.4148], ["H", "4g", 0.3672, 0.3278, 0.0788], ["H", "4g", 0.3764, 0.0897, 0.1001], ["B", "4g", 0.1846, 0.2733, 0.5705], ["O", "4g", 0.0078, 0.225, 0.9646], ["O", "4g", 0.2286, 0.4817, 0.6336], ["O", "4g", 0.2279, 0.2532, 0.4007], ["O", "4g", 0.2718, 0.1129, 0.6931], ["O", "4g", 0.421, 0.2046, 0.0422]], "relaxed_in": "r²SCAN+rVV10", "starting_structure": "a measured one from the Crystallography Open Database"}, "ground_state": {"method": "r²SCAN+rVV10", "program": "dft", "energy_above_hull_meV_per_atom": 3, "magnetic_order": "none"}, "notes_on_the_results": {"notes": ["Every transition is moved up by 1.40 eV, which makes the least direct gap 7.52 eV, as in HSE06. That is also its band gap.", "The transition across r²SCAN+rVV10's least direct gap, at Γ, is forbidden or nearly so: its Kane energy 2|p|²/m is under 0.01 eV. The first transition at that point whose mean Kane energy is 1 eV or more lies 0.42 eV higher.", "Direct absorption that is under 1 per μm, but can still matter in a thick piece, begins at the least direct gap of 7.52 eV.", "Some polarisation reaches 1 per μm at 7.75 eV, and at 7.95 eV all of them do, a spread of 0.20 eV. The first polarisation lies along b and the last along c, 90° apart.", "Up to 15 eV, the mean ε₂, smoothed, has a peak of 2.2 at 11.3 eV.", "The remaining notes are on the crystal's structure and ground state.", "Its volume ends 6% smaller than in the measured structure from which it began. The calculation leaves out thermal and zero-point expansion."]}, "run_times": {"this_property": ["HSE06 single point with band energies (50 atoms, 18 k-points, bands at 7 k-points): 33 s on 16 vCPUs (AMD EPYC).", "r²SCAN+rVV10 single point with independent-particle optics, 2 runs (50 atoms, 48 k-points): 21 s (1 k-point for the optics, 90 empty bands) and 3.0 min (122 empty bands) on 16 vCPUs (AMD EPYC).", "Together these used 62 vCPU-minutes."]}}